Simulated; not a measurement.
{"formula": "LaPtGa", "space_group": "P6_3/mmc", "property": "relaxed structure and formation energy", "method": {"name": "r²SCAN", "program": "dft", "known_error": "On alloys and other crystals with few anions or none in our tests, it missed measured formation enthalpies by 0.05 eV per atom and volumes by 1.5% on average. Its competing phases and elements may have used any of our builds. Put on one zero, their energies agreed within 0.13 meV per atom in nine of ten, but about one magnetic run in fifty ended in another state."}, "notes": ["A learned potential took the relaxation's first steps, and DFT finished it. No distortion of lower symmetry was looked for, except any that an order of spins or orbitals brings, so the crystal may be unstable against one.", "The values with spin–orbit coupling rest on a further run, with no atom moved. All the others leave it out.", "The hull is built from a list of measured and predicted phases of these elements, in the same method. Most of those were relaxed by a learned potential and then loosely by DFT, which in a few left the potential's cell as it was.", "In our tests the cohesive energies of 22 transition metals missed by 0.4 eV per atom on average, and a compound carries its elements' errors in proportion.", "The states at the Fermi level are averaged over about 0.1 eV.", "The formation energy is relative to double hcp La, fcc Pt and α-Ga."], "structure": {"cell": {"a": 4.452, "c": 7.955}, "sites": [["La", "2a", 0, 0, 0], ["Pt", "2c", "1/3", "2/3", 0.25], ["Ga", "2d", "1/3", "2/3", 0.75]], "relaxed_in": "r²SCAN", "before_relaxation": {"source": "a calculated one from the Alexandria database", "space_group": "P6_3/mmc", "cell": {"a": 4.495, "c": 7.835}, "sites": [["La", "2a", 0, 0, 0], ["Pt", "2c", "1/3", "2/3", 0.25], ["Ga", "2d", "1/3", "2/3", 0.75]]}}, "values": {"formation_energy_eV_per_atom": -1.096, "energy_above_hull_meV_per_atom": 27, "cohesive_energy_eV_per_atom": 5.25, "band_gap_eV": 0.0, "states_at_fermi_level_per_eV_per_atom": 0.7, "unenhanced_sommerfeld_coefficient_mJ_per_K2_per_mol_of_atoms": 1.66, "density_g_per_cm3": 9.82, "volume_Å3_per_atom": 22.76, "magnetic_order": "none", "formation_energy_with_spin_orbit_eV_per_atom": -1.088, "band_gap_with_spin_orbit_eV": 0.0, "states_at_fermi_level_with_spin_orbit_per_eV_per_atom": 0.67, "dimensions_of_bonding": 3, "is_polar": false, "nearest_neighbours_Å": {"Pt–Ga": 2.57, "La–Ga": 3.25}, "neighbours": {"La": "6 Ga at 3.25 Å, 6 Pt at 3.25 Å and 2 La at 3.98 Å", "Pt": "3 Ga at 2.57 Å and 6 La at 3.25 Å", "Ga": "3 Pt at 2.57 Å and 6 La at 3.25 Å"}, "lowest_mixture_of_other_formulas": [{"formula": "La3Pt4Ga4", "space_group": "Immm", "share_of_atoms": 0.458, "formation_energy_eV_per_atom": -1.119, "structure_is_by_analogy": true}, {"formula": "La3Pt2Ga4", "space_group": "C2/m", "share_of_atoms": 0.375, "formation_energy_eV_per_atom": -1.01, "structure_is_from": "Alexandria"}, {"formula": "LaPt", "space_group": "Cmcm", "share_of_atoms": 0.167, "formation_energy_eV_per_atom": -1.273, "structure_is_from": "the Materials Project"}], "energy_above_that_mixture_meV_per_atom": 7}, "notes_on_the_results": {"notes": ["The crystal lies 27 meV per atom above another structure of this formula, one from the Materials Project in space group Pnma. That structure has a formation energy of −1.123 eV per atom and 21.6 Å³ per atom, and is listed with 12 atoms in its primitive cell. On its own mesh of k-points, that structure's gap is zero in r²SCAN. The Materials Project or the COD lists a sample in that space group.", "No lower state came from starting with parallel or opposed spins."]}, "run_times": {"relaxation_and_ground_state": ["The learned potential PET-MAD, first guess at the structure, which DFT may not use (6 atoms): 19 s on 4 vCPUs (Intel Xeon).", "r²SCAN single point, 9 runs: from 7 s (6 atoms, 320 k-points, light settings) to 38 s (12 atoms, 192 k-points, spin-polarised, light settings) on 4 vCPUs (Intel Xeon), summing to 2.2 min.", "r²SCAN single point, 2 runs (12 atoms, 160 k-points, spin-polarised, light settings): 10 to 18 s each on 16 vCPUs (Intel Xeon).", "r²SCAN relaxation (6 atoms, 405 k-points, 5 steps): 21 s on 4 vCPUs (Intel Xeon).", "r²SCAN relaxation (6 atoms, 726 k-points, 5 steps): 10 s on 16 vCPUs (Intel Xeon).", "r²SCAN single point with band energies (6 atoms, 405 k-points, bands at 155 k-points): 19 s on 4 vCPUs (Intel Xeon).", "r²SCAN single point with density of states (6 atoms, 196 k-points, 1,568-point k-mesh for the density of states): 12 s on 4 vCPUs (Intel Xeon).", "r²SCAN+SOC single point with density of states (6 atoms, 196 k-points, 1,568-point k-mesh for the density of states): 12 s on 16 vCPUs (Intel Xeon).", "Together these used 27 vCPU-minutes."]}}